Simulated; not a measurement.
{"material": "amorphous Hf₀.₅La₀.₅O₁.₂₇N₀.₃₂ on In₂AsP", "family": "amorphous insulators on silicon, germanium and other cubic channels", "design": {"channel": "In2AsP", "host": "La", "guest": "Hf", "share": 0.5, "nitrogen": 0.2}, "what": "one cell of amorphous Hf₀.₅La₀.₅O₁.₂₇N₀.₃₂", "formula": "Hf19La19N13O47", "method": "Quenched from the melt with the learned potential PET-MAD, which also gave the vibrations, and relaxed with its cell in r²SCAN (our DFT code). The gap with vibrations is from one snapshot, so its difference from the gap at rest is noisy. A gap is at Γ. It passes over one filled level for every 20 anions, and up to as many empty ones that are spread over fewer than ten atoms. The optical permittivity is from r²SCAN in VASP.", "check_against_measurements": {"summary": "This method failed its check, against internal photoemission from one group on 12 channels and photoemission from seven groups on silicon. Between channels, a change in the insulator's conduction edge over the channel's valence edge was 0.68 eV off (root mean square), where 0.5 was allowed and predicting no change gives 0.70. A change of insulator was 0.69 eV off for electrons, against 0.64, and 0.87 for holes, against 0.92. Without silica, both were about twice as far off as predicting no change. Against internal photoemission, the conduction edges of insulators other than silica lay 0.5 eV too low on silicon, on average, and 0.5 eV too high on germanium. Barriers for holes were 0.7 eV too high on average, and Al₂O₃'s and HfO₂'s on silicon 0.9 to 2.3 eV too high. Nine of the alloy channels weren't compared, SiGe among them. The channel's gap, which the barrier for electrons subtracts, is unchecked, as are the density, the permittivity and the bonds.", "properties": {}}, "caveats": ["By our own rule, a cell is partly crystallised if its cations' strongest Bragg peak is over half a perfect crystal's. Glassy ones have 0.15 to 0.4 of it, and some lie between.", "The hybrid's gaps of these glasses can miss those of real films by about 2 eV either way. Silica's is 9.9 eV against a measured 8.9 (Afanas'ev and Stesmans, 2000)."], "quench_ps": 13.8, "partly_crystallised": false, "density_g_cm3": 7.354, "optical_permittivity_zz": 4.568, "gap_ev": {"r2scan": 3.097, "hse06": 3.896, "dielectric_dependent_pbe0": 4.397, "dielectric_dependent_pbe0_with_vibrations": 4.314}, "cations": {"Hf": {"anions_around": 5.474, "median_bond_angstrom": 2.082}, "La": {"anions_around": 6.737, "median_bond_angstrom": 2.521}}, "largest_force_left_ev_angstrom": 0.05, "structure_from_learned_potential": {"lattice_angstrom": [[11.584, 0.0, 0.0], [0.0, 11.584, 0.0], [0.0, 0.0, 11.584]], "sites_fractional": [["O", 0.964, 0.8833, 0.3733], ["La", 0.0163, 0.673, 0.2309], ["N", 0.2219, 0.9733, 0.0545], ["O", 0.6725, 0.2265, 0.4688], ["Hf", 0.6824, 0.1088, 0.5956], ["La", 0.1638, 0.8853, 0.3612], ["N", 0.6338, 0.2317, 0.7058], ["La", 0.8226, 0.8914, 0.2259], ["O", 0.008, 0.9736, 0.7708], ["O", 0.0593, 0.471, 0.5964], ["Hf", 0.8005, 0.1873, 0.069], ["O", 0.7943, 0.7132, 0.3778], ["O", 0.7903, 0.9232, 0.849], ["O", 0.5137, 0.0631, 0.8926], ["N", 0.4366, 0.7975, 0.0393], ["Hf", 0.0589, 0.0212, 0.1118], ["Hf", 0.04, 0.2678, 0.9425], ["Hf", 0.8713, 0.0812, 0.8334], ["N", 0.9552, 0.1057, 0.9855], ["Hf", 0.5796, 0.6988, 0.0874], ["O", 0.5803, 0.9715, 0.6149], ["O", 0.5573, 0.5101, 0.7421], ["La", 0.5809, 0.3939, 0.5747], ["Hf", 0.2594, 0.1902, 0.2059], ["N", 0.126, 0.084, 0.2721], ["O", 0.1973, 0.6647, 0.9697], ["O", 0.4062, 0.1482, 0.1247], ["O", 0.1306, 0.514, 0.2225], ["O", 0.7742, 0.4996, 0.6169], ["La", 0.3954, 0.0344, 0.5287], ["La", 0.9871, 0.3558, 0.2347], ["N", 0.5128, 0.4217, 0.3646], ["Hf", 0.1183, 0.5925, 0.8305], ["N", 0.9932, 0.6847, 0.75], ["N", 0.9033, 0.3283, 0.0456], ["N", 0.1018, 0.017, 0.5258], ["O", 0.1055, 0.4306, 0.8921], ["O", 0.3924, 0.3129, 0.5731], ["O", 0.4166, 0.2917, 0.874], ["La", 0.7288, 0.5381, 0.3119], ["La", 0.5888, 0.8747, 0.8313], ["Hf", 0.1197, 0.4965, 0.4371], ["Hf", 0.7876, 0.4598, 0.0291], ["O", 0.8453, 0.0875, 0.6417], ["O", 0.6537, 0.5267, 0.1242], ["N", 0.1564, 0.3352, 0.3743], ["La", 0.6221, 0.8163, 0.4579], ["O", 0.6642, 0.3203, 0.0058], ["Hf", 0.7099, 0.5841, 0.7666], ["La", 0.9194, 0.6495, 0.5421], ["O", 0.1156, 0.2332, 0.6086], ["O", 0.9353, 0.2437, 0.7908], ["O", 0.3116, 0.8667, 0.4939], ["O", 0.2459, 0.7476, 0.224], ["O", 0.4427, 0.7606, 0.7541], ["O", 0.3388, 0.35, 0.2228], ["O", 0.4925, 0.675, 0.4888], ["La", 0.5366, 0.3419, 0.1732], ["Hf", 0.7672, 0.1717, 0.3315], ["O", 0.5796, 0.6973, 0.265], ["O", 0.3166, 0.1699, 0.391], ["O", 0.7378, 0.7422, 0.7097], ["Hf", 0.2633, 0.8028, 0.0636], ["O", 0.625, 0.6675, 0.9144], ["O", 0.8779, 0.0968, 0.2055], ["La", 0.259, 0.3518, 0.7205], ["O", 0.6578, 0.1383, 0.1939], ["Hf", 0.1289, 0.0767, 0.6923], ["La", 0.4039, 0.6201, 0.3078], ["O", 0.7612, 0.0126, 0.4207], ["La", 0.3188, 0.1037, 0.9255], ["O", 0.8181, 0.5104, 0.8733], ["O", 0.2919, 0.0407, 0.7096], ["O", 0.775, 0.3288, 0.2537], ["La", 0.4253, 0.6044, 0.8739], ["N", 0.265, 0.559, 0.747], ["Hf", 0.8986, 0.8279, 0.7525], ["N", 0.1576, 0.2596, 0.0797], ["La", 0.5128, 0.9806, 0.1657], ["O", 0.8802, 0.5454, 0.1543], ["O", 0.1638, 0.1947, 0.8305], ["O", 0.511, 0.9499, 0.358], ["O", 0.4248, 0.5533, 0.0944], ["O", 0.6674, 0.8491, 0.0994], ["La", 0.92, 0.328, 0.6177], ["Hf", 0.3487, 0.352, 0.4081], ["La", 0.3302, 0.6985, 0.5991], ["Hf", 0.5798, 0.2226, 0.8695], ["O", 0.1002, 0.6754, 0.4294], ["Hf", 0.9261, 0.9916, 0.4976], ["O", 0.7296, 0.1296, 0.923], ["O", 0.9418, 0.4965, 0.3872], ["O", 0.2939, 0.5175, 0.4583], ["O", 0.9334, 0.188, 0.4276], ["Hf", 0.1161, 0.1724, 0.4295], ["O", 0.8858, 0.8523, 0.5864], ["La", 0.2423, 0.4583, 0.0738], ["N", 0.9991, 0.8604, 0.1399]]}, "structure_after_r2scan": {"lattice_angstrom": [[11.778, 0.147, -0.203], [0.147, 11.488, 0.092], [-0.203, 0.092, 11.629]], "sites_fractional": [["O", 0.9466, 0.8947, 0.3487], ["La", 0.9605, 0.692, 0.2543], ["N", 0.256, 0.9687, 0.0568], ["O", 0.7156, 0.2549, 0.4791], ["Hf", 0.6895, 0.1142, 0.587], ["La", 0.1488, 0.8637, 0.3708], ["N", 0.631, 0.2263, 0.7022], ["La", 0.8494, 0.9216, 0.0708], ["O", 0.015, 0.977, 0.7718], ["O", 0.0728, 0.4688, 0.5914], ["Hf", 0.8059, 0.207, 0.0569], ["O", 0.8072, 0.681, 0.3976], ["O", 0.8188, 0.9159, 0.8686], ["O", 0.5226, 0.0573, 0.9004], ["N", 0.4265, 0.7534, 0.09], ["Hf", 0.1017, 0.0257, 0.1071], ["Hf", 0.0435, 0.2734, 0.9425], ["Hf", 0.8835, 0.0908, 0.8274], ["N", 0.9598, 0.1033, 0.9933], ["Hf", 0.5924, 0.7115, 0.0954], ["O", 0.5863, 0.9757, 0.6035], ["O", 0.5496, 0.5344, 0.742], ["La", 0.5897, 0.4013, 0.5866], ["Hf", 0.2656, 0.198, 0.2151], ["N", 0.1503, 0.0707, 0.275], ["O", 0.203, 0.6614, 0.9725], ["O", 0.3991, 0.1612, 0.1197], ["O", 0.0811, 0.5256, 0.2449], ["O", 0.7701, 0.5015, 0.6409], ["La", 0.3959, 0.9963, 0.5224], ["La", 0.9734, 0.3509, 0.25], ["N", 0.5189, 0.4202, 0.3686], ["Hf", 0.1273, 0.5955, 0.8307], ["N", 0.9994, 0.693, 0.7534], ["N", 0.9085, 0.343, 0.0401], ["N", 0.1002, 0.0041, 0.5241], ["O", 0.1099, 0.4341, 0.8971], ["O", 0.3938, 0.356, 0.5816], ["O", 0.4223, 0.2776, 0.8529], ["La", 0.7091, 0.5212, 0.3259], ["La", 0.5947, 0.8821, 0.8156], ["Hf", 0.1243, 0.5007, 0.4263], ["Hf", 0.7727, 0.4664, 0.0403], ["O", 0.8464, 0.0819, 0.643], ["O", 0.6232, 0.5277, 0.1121], ["N", 0.1506, 0.3318, 0.3716], ["La", 0.6681, 0.8172, 0.4547], ["O", 0.6639, 0.3177, 0.9966], ["Hf", 0.703, 0.5999, 0.7719], ["La", 0.9198, 0.6274, 0.5633], ["O", 0.1229, 0.2242, 0.6033], ["O", 0.9396, 0.2481, 0.7872], ["O", 0.3174, 0.8182, 0.4846], ["O", 0.2407, 0.7348, 0.2399], ["O", 0.4424, 0.7821, 0.761], ["O", 0.3292, 0.3588, 0.2322], ["O", 0.5434, 0.6727, 0.5013], ["La", 0.5143, 0.3484, 0.157], ["Hf", 0.7366, 0.1722, 0.321], ["O", 0.6102, 0.7005, 0.2692], ["O", 0.3246, 0.1748, 0.4073], ["O", 0.742, 0.755, 0.7096], ["Hf", 0.2465, 0.7933, 0.0816], ["O", 0.6184, 0.6921, 0.9167], ["O", 0.8187, 0.0905, 0.1885], ["La", 0.2591, 0.3532, 0.721], ["O", 0.5902, 0.149, 0.2523], ["Hf", 0.1367, 0.0693, 0.689], ["La", 0.421, 0.6897, 0.3293], ["O", 0.7482, 0.0271, 0.4304], ["La", 0.3287, 0.1061, 0.9202], ["O", 0.8034, 0.5392, 0.8965], ["O", 0.2986, 0.0362, 0.7024], ["O", 0.7593, 0.3192, 0.2194], ["La", 0.4249, 0.6027, 0.8992], ["N", 0.2718, 0.5604, 0.7543], ["Hf", 0.907, 0.8365, 0.7416], ["N", 0.1536, 0.2507, 0.0858], ["La", 0.4996, 0.9843, 0.1717], ["O", 0.8436, 0.5558, 0.1693], ["O", 0.1621, 0.1878, 0.8318], ["O", 0.4918, 0.907, 0.3531], ["O", 0.3883, 0.4687, 0.0371], ["O", 0.6574, 0.8718, 0.0911], ["La", 0.9282, 0.3196, 0.585], ["Hf", 0.3613, 0.3675, 0.4106], ["La", 0.3805, 0.6682, 0.6162], ["Hf", 0.5829, 0.2163, 0.8639], ["O", 0.0637, 0.6721, 0.4289], ["Hf", 0.9242, 0.9941, 0.4777], ["O", 0.741, 0.1248, 0.9177], ["O", 0.917, 0.4532, 0.4148], ["O", 0.2916, 0.5342, 0.4335], ["O", 0.9489, 0.1777, 0.4156], ["Hf", 0.1319, 0.164, 0.4299], ["O", 0.886, 0.851, 0.5717], ["La", 0.2121, 0.4683, 0.096], ["N", 0.0457, 0.861, 0.1216]]}, "run_times": ["r²SCAN and HSE06 on the channel's crystal in our DFT code (8 atoms): 118 s on 16 vCPUs (AMD EPYC).", "melt, quench and vibrations of the glass with PET-MAD, 6 runs (98 atoms): 749 to 2,158 s each on 4 vCPUs (AMD EPYC, Intel Xeon).", "r²SCAN relaxation of the glass in our DFT code, 6 runs (98 atoms): 384 to 1,051 s each on 16 vCPUs (AMD EPYC, Intel Xeon).", "levels of the glass in our DFT code, once with HSE06 and twice with dielectric-dependent PBE0, 6 runs (98 atoms): 467 to 2,624 s each on 16 vCPUs (AMD EPYC, Intel Xeon).", "melt and quench of the insulator on the channel with PET-MAD, 10 runs (239 atoms): 798 to 1,563 s each on 16 vCPUs (AMD EPYC, Intel Xeon).", "r²SCAN relaxation of the stack in our DFT code, 10 runs (239 atoms): 393 to 799 s each on 16 vCPUs (AMD EPYC, Intel Xeon)."]}